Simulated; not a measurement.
{"material": "amorphous SiO₂/largely crystalline HfO₂ with an oxide layer of 50% Pm and 50% Sm, at 10.9×10¹⁴ cations/cm²", "family": "thinner and thicker dipole layers between amorphous silica and largely crystalline hafnia", "design": {"dopant": "Pm", "codopant": "Sm", "share": 50, "cations": 12}, "added_cations_1e14_per_cm2": {"Pm": 5.44, "Sm": 5.44}, "method": "Learned potentials made this structure. NEP89 quenched the two films, and PET-MAD relaxed them, and then, with every mass set to 25 u, melted the middle of the stack at 5000 K, held it at 3200 K for 4.5 ps, cooled it to 1400 K in 9 ps and then to 100 K, and relaxed it. r²SCAN in our DFT code at 500 eV (PAW, Γ point, dipole correction) then relaxed it for up to 12 steps, towards 0.12 eV/Å. Atoms tagged 0 stayed where the potentials put them, and those tagged 2 moved as one body. The undoped stacks' and crystalline oxides' values were calculated beforehand in our DFT code, with the same PAW files. A threshold shift is the vacuum step of a blank, which is the same stack with a layer of HfO₂, less this stack's. The learned potential is poor for open 4f shells, so it melted La in place of Pm, and only the DFT relaxation tells the two apart. There Pm is trivalent, with its 4f electrons held in the core, so their levels are left out of the gap. The learned potential is poor for open 4f shells, so it melted Y in place of Sm, and only the DFT relaxation tells the two apart. There Sm is trivalent, with its 4f electrons held in the core, so their levels are left out of the gap. The blank's layer has as many cations as this one. What HSE06 adds to the blank is taken from a blank with eight. No cell was tested for whether bonds still join the silica to the hafnia.", "check_against_measurements": "At this dose the method failed its check. With La, Al and Y, mean shifts from the blank were 0.37 V off, where predicting no shift gives 0.29, though the three came out in the measured order. From the stack with no layer, which wasn't the check's zero, they were 0.20 V off. The measured values were interpolated or scaled from other doses, and the other elements and quantities are unchecked at this one. No measured shift was compared for Pm. No measured shift was compared for Sm.", "limits": "There is no silicon channel, gate metal or fixed charge, and the layer was put at the interface by hand. The potentials have no explicit long-range electrostatics. PET-MAD's energies favour large dipoles more than r²SCAN's do, so it probably exaggerates differences between layers. The slab's free faces can set its gap. The melt's height is fixed by an assumed volume for each oxide, which the added thickness mostly repeats.", "note": "This is one small glass. Its step scatters from glass to glass by 0.6 to 1.2 V, depending on the layer, so only the mean of many is a prediction. A state's shares are as our DFT code divides it among the atoms, and another division would give other shares.", "caution": "Some of these results are doubtful; see the notes after them.", "zero_of_the_shifts": "The blank only adds HfO₂ to HfO₂, which should shift nothing, yet its vacuum step lies 0.41 ± 0.05 V from that of the stack with no layer, for an unknown cause. So the zero of these shifts is unsure by about that much, and those from the blank were mostly more negative than the measured ones.", "threshold_shift_of_all_cells_V": {"mean": -0.766, "standard_error": 0.071, "cells": 128, "mean_from_the_stack_with_no_layer": -0.356}, "r2SCAN": {"vacuum_step_hafnia_less_silica_eV": -1.278, "slab_gap_eV": 3.732, "highest_filled_state_shares": {"Si": 0.0, "O": 0.94, "Hf": 0.01, "Pm": 0.01, "Sm": 0.04}, "lowest_empty_state_shares": {"Si": 0.0, "O": 0.4, "Hf": 0.59, "Pm": 0.0, "Sm": 0.0}, "threshold_shift_V": -0.544, "largest_force_left_eV_per_angstrom": 0.075, "dopants": {"Pm": {"effective_coordination_number": 5.01, "oxygen_bond_angstrom": 2.344, "share_of_its_oxygens_on_Si": 0.52, "share_of_its_oxygens_on_Hf": 0.48}, "Sm": {"effective_coordination_number": 5.03, "oxygen_bond_angstrom": 2.327, "share_of_its_oxygens_on_Si": 0.3, "share_of_its_oxygens_on_Hf": 0.67}}, "Si_O_Si_bridges": 39, "oxygens_on_one_Si": 18, "O_O_bonds": 0}, "structure_from_the_learned_potentials": {"cell_angstrom": [10.5, 10.5, 31.0], "elements": "Si Si Si O O O O O Si O O O O O O O O O Si O Si O O O Si O O O O O Si O Si O O Si Si O Si Si Si O O O Si O O O Si O O Si O Si Si O O O O O O O O Si O O O Si Si O Si Si Hf O O Hf Hf O Hf O O O O O O Hf O Hf O Hf Hf O O Hf Hf O O O O Hf O O Hf O O O O Hf Hf Hf O Hf O O O O O Hf O O O O O Hf O Hf Hf O Hf O O O Hf O Hf O O O O O Hf O O O O O O Pm O O O O O Sm O Pm O O O O Sm Sm Pm Pm Pm O Pm Sm O O Sm O Sm O", "tags": "101000110010010110110100101010110101100011110110011011010001100101011000122122212221121222221212122211121121112211112121112121221111222221211121111111111111111111111111111111", "positions_angstrom": [[4.774, 8.314, 11.301], [5.356, 6.507, 5.953], [5.466, 1.77, 9.317], [4.18, 5.397, 5.792], [1.628, 4.806, 5.72], [1.114, 8.47, 7.887], [4.244, 5.25, 10.156], [7.69, 5.993, 13.794], [8.049, 5.33, 6.165], [6.78, 2.412, 8.618], [1.97, 10.149, 12.467], [6.089, 2.103, 6.101], [2.906, 4.525, 8.016], [6.083, 4.681, 12.037], [0.042, 10.028, 6.088], [9.558, 9.298, 12.22], [4.158, 7.245, 12.289], [6.75, 5.894, 5.359], [2.963, 5.581, 9.243], [6.002, 9.155, 12.015], [1.043, 8.726, 6.295], [5.502, 7.841, 9.896], [2.514, 9.02, 5.735], [9.442, 9.755, 8.421], [0.568, 1.583, 9.661], [4.476, 9.098, 7.639], [3.619, 9.323, 10.668], [7.927, 3.803, 6.673], [0.006, 4.924, 12.159], [8.487, 1.21, 6.87], [9.354, 0.391, 12.034], [1.962, 0.834, 10.1], [0.017, 8.71, 9.045], [10.15, 1.097, 13.246], [3.513, 2.834, 6.079], [2.139, 9.9, 10.9], [6.358, 8.637, 16.825], [0.571, 7.324, 5.634], [4.574, 1.642, 6.452], [4.758, 7.742, 8.473], [4.719, 4.19, 11.274], [9.859, 0.954, 10.558], [5.92, 0.509, 10.213], [5.291, 1.044, 12.844], [0.358, 5.767, 6.073], [0.717, 3.118, 10.126], [0.933, 8.959, 10.338], [5.62, 6.753, 7.535], [9.351, 6.058, 8.599], [1.577, 5.558, 10.104], [9.379, 5.008, 9.835], [4.083, 9.208, 6.058], [4.87, 2.808, 10.398], [9.559, 1.623, 17.172], [9.804, 0.37, 7.292], [9.572, 7.444, 9.437], [4.896, 7.964, 5.334], [0.142, 5.61, 7.694], [4.504, 1.344, 8.057], [7.747, 0.7, 12.161], [3.552, 3.98, 12.354], [0.369, 1.413, 7.997], [4.37, 0.25, 5.634], [6.554, 4.812, 13.638], [9.456, 5.36, 5.338], [0.388, 2.28, 16.559], [3.315, 7.041, 8.639], [0.325, 4.614, 10.617], [6.225, 0.259, 11.796], [8.207, 6.273, 7.485], [3.06, 4.377, 6.393], [7.349, 2.369, 7.081], [6.538, 7.46, 20.069], [9.883, 5.175, 25.61], [6.386, 7.982, 25.666], [7.812, 10.156, 21.587], [1.136, 9.133, 25.234], [9.885, 10.425, 25.611], [8.133, 3.883, 25.239], [3.002, 0.833, 17.885], [1.135, 7.663, 23.844], [1.133, 5.139, 23.652], [2.883, 5.176, 25.606], [10.109, 3.775, 21.331], [6.338, 2.731, 17.639], [2.885, 1.3, 24.136], [0.674, 8.978, 20.318], [8.136, 9.132, 25.239], [6.381, 2.733, 25.666], [6.384, 1.296, 24.141], [1.134, 3.883, 25.234], [8.132, 2.412, 23.852], [9.981, 6.261, 22.04], [2.885, 6.55, 24.136], [8.392, 5.179, 21.483], [4.643, 10.389, 23.653], [5.956, 9.32, 20.902], [2.885, 7.986, 25.661], [4.64, 5.14, 23.654], [4.635, 3.883, 25.236], [2.753, 3.86, 20.802], [2.765, 6.389, 21.964], [1.22, 0.003, 21.479], [8.135, 7.662, 23.85], [3.018, 9.383, 21.185], [7.75, 3.48, 20.493], [8.134, 5.136, 23.656], [2.472, 7.747, 20.066], [7.373, 4.262, 18.49], [2.772, 2.216, 19.429], [4.637, 7.664, 23.848], [9.882, 1.297, 24.139], [2.825, 1.222, 22.032], [4.176, 2.085, 15.269], [8.507, 1.659, 15.953], [6.535, 6.213, 21.839], [8.134, 10.387, 23.656], [8.762, 6.651, 15.711], [6.384, 5.173, 25.613], [1.254, 6.1, 19.796], [3.015, 5.595, 16.117], [7.994, 0.705, 19.908], [1.133, 10.389, 23.652], [9.411, 2.189, 20.292], [9.888, 7.985, 25.662], [4.57, 0.168, 21.576], [4.638, 9.133, 25.237], [1.132, 2.412, 23.845], [1.202, 5.069, 21.498], [9.743, 0.783, 21.905], [6.374, 1.043, 22.112], [9.133, 2.775, 18.352], [6.386, 6.547, 24.14], [4.635, 2.414, 23.847], [9.884, 6.548, 24.138], [6.385, 10.423, 25.615], [2.886, 10.426, 25.605], [4.605, 1.439, 19.992], [2.882, 2.736, 25.66], [8.098, 6.006, 19.668], [2.417, 2.067, 16.287], [2.566, 3.451, 17.928], [9.885, 2.735, 25.663], [1.793, 3.138, 14.525], [7.374, 5.444, 16.854], [10.071, 5.099, 15.735], [9.886, 7.536, 14.213], [6.361, 1.566, 15.012], [0.95, 1.499, 20.05], [5.692, 10.155, 16.741], [4.482, 7.174, 20.065], [8.302, 8.438, 20.745], [5.268, 5.164, 14.569], [4.523, 5.207, 21.166], [5.623, 5.053, 19.085], [3.016, 1.817, 13.14], [9.708, 0.177, 17.845], [7.516, 8.338, 15.781], [2.264, 8.08, 14.891], [2.026, 0.268, 15.351], [9.489, 8.769, 18.803], [0.712, 9.426, 14.12], [1.17, 5.688, 17.366], [9.026, 7.046, 12.234], [2.991, 5.973, 13.856], [7.008, 8.569, 18.36], [9.926, 3.233, 14.402], [6.166, 0.869, 18.587], [5.052, 7.676, 16.712], [9.86, 7.33, 17.272], [5.018, 5.463, 16.773], [2.354, 7.989, 18.132], [3.19, 9.195, 16.537], [7.317, 3.444, 14.05]]}, "structure_after_r2SCAN": {"cell_angstrom": [10.5, 10.5, 31.0], "elements": "Si Si Si O O O O O Si O O O O O O O O O Si O Si O O O Si O O O O O Si O Si O O Si Si O Si Si Si O O O Si O O O Si O O Si O Si Si O O O O O O O O Si O O O Si Si O Si Si Hf O O Hf Hf O Hf O O O O O O Hf O Hf O Hf Hf O O Hf Hf O O O O Hf O O Hf O O O O Hf Hf Hf O Hf O O O O O Hf O O O O O Hf O Hf Hf O Hf O O O Hf O Hf O O O O O Hf O O O O O O Pm O O O O O Sm O Pm O O O O Sm Sm Pm Pm Pm O Pm Sm O O Sm O Sm O", "tags": "101000110010010110110100101010110101100011110110011011010001100101011000122122212221121222221212122211121121112211112121112121221111222221211121111111111111111111111111111111", "positions_angstrom": [[4.706, 8.341, 11.259], [5.356, 6.507, 5.953], [5.461, 1.755, 9.304], [4.18, 5.397, 5.792], [1.628, 4.806, 5.72], [1.114, 8.47, 7.887], [4.234, 5.25, 10.107], [7.617, 6.045, 13.535], [8.049, 5.33, 6.165], [6.78, 2.412, 8.618], [1.974, 10.291, 12.388], [6.089, 2.103, 6.101], [2.906, 4.525, 8.016], [6.063, 4.609, 11.859], [0.042, 10.028, 6.088], [9.453, 9.321, 12.08], [4.024, 7.24, 12.154], [6.75, 5.894, 5.359], [2.948, 5.59, 9.226], [5.868, 9.191, 12.056], [1.043, 8.726, 6.295], [5.502, 7.871, 9.89], [2.514, 9.02, 5.735], [9.442, 9.755, 8.421], [0.538, 1.618, 9.638], [4.476, 9.098, 7.639], [3.594, 9.365, 10.586], [7.927, 3.803, 6.673], [0.004, 4.997, 12.134], [8.487, 1.21, 6.87], [9.251, 0.419, 11.929], [1.937, 0.877, 10.033], [0.017, 8.71, 9.045], [10.064, 1.14, 13.118], [3.513, 2.834, 6.079], [2.132, 9.962, 10.839], [6.227, 8.584, 16.544], [0.571, 7.324, 5.634], [4.574, 1.642, 6.452], [4.758, 7.742, 8.473], [4.656, 4.149, 11.191], [9.785, 1.0, 10.473], [5.884, 0.5, 10.214], [5.215, 1.103, 12.849], [0.358, 5.767, 6.073], [0.703, 3.145, 10.13], [0.931, 8.979, 10.335], [5.62, 6.753, 7.535], [9.351, 6.058, 8.599], [1.555, 5.588, 10.08], [9.36, 5.004, 9.826], [4.083, 9.208, 6.058], [4.775, 2.768, 10.341], [9.369, 1.607, 16.959], [9.804, 0.37, 7.292], [9.583, 7.437, 9.447], [4.896, 7.964, 5.334], [0.142, 5.61, 7.694], [4.504, 1.344, 8.057], [7.66, 0.736, 12.126], [3.471, 3.961, 12.259], [0.369, 1.413, 7.997], [4.37, 0.25, 5.634], [6.489, 4.859, 13.434], [9.456, 5.36, 5.338], [0.253, 2.17, 16.363], [3.315, 7.041, 8.639], [0.316, 4.64, 10.6], [6.138, 0.278, 11.807], [8.207, 6.273, 7.485], [3.06, 4.377, 6.393], [7.349, 2.369, 7.081], [6.198, 7.47, 19.818], [9.531, 5.141, 25.381], [6.034, 7.948, 25.437], [7.463, 10.202, 21.316], [0.785, 9.099, 25.006], [9.533, 10.391, 25.382], [7.782, 3.848, 25.01], [3.087, 0.959, 17.73], [0.783, 7.629, 23.615], [0.781, 5.105, 23.423], [2.532, 5.141, 25.377], [9.791, 3.775, 21.081], [6.104, 2.793, 17.344], [2.533, 1.265, 23.907], [0.355, 8.901, 20.175], [7.785, 9.098, 25.01], [6.03, 2.698, 25.438], [6.032, 1.262, 23.912], [0.782, 3.849, 25.005], [7.78, 2.378, 23.624], [9.637, 6.267, 21.814], [2.534, 6.515, 23.907], [8.064, 5.183, 21.249], [4.291, 10.354, 23.424], [5.576, 9.455, 20.473], [2.534, 7.951, 25.432], [4.288, 5.105, 23.425], [4.283, 3.849, 25.007], [2.344, 3.828, 20.627], [2.416, 6.392, 21.738], [0.884, -0.022, 21.245], [7.784, 7.628, 23.621], [2.709, 9.455, 20.827], [7.463, 3.484, 20.24], [7.782, 5.102, 23.427], [2.169, 7.728, 19.842], [7.186, 4.286, 18.257], [2.45, 2.262, 19.262], [4.286, 7.629, 23.619], [9.531, 1.263, 23.91], [2.458, 1.204, 21.833], [4.094, 2.456, 15.188], [8.37, 1.691, 15.704], [6.228, 6.227, 21.621], [7.782, 10.353, 23.427], [8.661, 6.578, 15.501], [6.032, 5.139, 25.384], [0.944, 6.069, 19.525], [2.786, 5.637, 15.842], [7.662, 0.741, 19.645], [0.781, 10.354, 23.423], [9.112, 2.176, 20.043], [9.536, 7.95, 25.433], [4.23, 0.225, 21.347], [4.287, 9.099, 25.008], [0.781, 2.378, 23.616], [0.847, 5.091, 21.256], [9.398, 0.779, 21.665], [6.038, 1.049, 21.903], [8.934, 2.788, 18.106], [6.034, 6.512, 23.911], [4.284, 2.38, 23.618], [9.532, 6.514, 23.909], [6.033, 10.389, 25.386], [2.534, 10.392, 25.376], [4.293, 1.692, 19.95], [2.531, 2.701, 25.431], [7.838, 6.038, 19.443], [2.311, 2.153, 16.105], [2.286, 3.535, 17.769], [9.533, 2.7, 25.434], [1.63, 3.124, 14.355], [7.258, 5.428, 16.63], [9.955, 5.019, 15.601], [9.856, 7.477, 14.058], [6.219, 1.745, 14.91], [0.642, 1.443, 19.794], [5.565, 10.11, 16.356], [4.165, 7.155, 19.867], [7.886, 8.43, 20.603], [5.151, 5.253, 14.264], [4.236, 5.104, 20.93], [5.427, 5.081, 18.86], [2.971, 1.85, 13.092], [9.472, 0.168, 17.642], [7.48, 8.298, 15.615], [2.194, 8.074, 14.556], [2.12, 0.373, 15.132], [9.19, 8.682, 18.585], [0.571, 9.491, 13.993], [1.016, 5.726, 17.149], [9.057, 7.036, 12.12], [2.89, 5.951, 13.629], [6.739, 8.55, 18.13], [9.828, 3.17, 14.313], [5.664, 0.868, 18.334], [4.963, 7.573, 16.433], [9.758, 7.265, 17.037], [4.791, 5.207, 16.504], [2.108, 7.949, 17.91], [3.148, 9.082, 16.254], [7.242, 3.524, 13.967]]}, "notes_on_the_results": {"known_limit": "Where our DFT code holds a lanthanide's 4f shell in the core, it uses pslibrary's PAW files with an added f projector. That projector was set by agreement with VASP, so a repeat in VASP isn't wholly independent. "}, "run_times": ["melt and quench of 2 cells with the learned potential PET-MAD, 64 runs (174 atoms): 3,325 to 5,804 s each on 4 vCPUs (AMD EPYC, Intel Xeon).", "r²SCAN relaxation in our DFT code, 128 runs (174 atoms): 193 to 1,130 s each on 16 vCPUs (AMD EPYC, Intel Xeon).", "HSE06 single point in our DFT code, 4 runs (174 atoms): 570 to 1,102 s each on 16 vCPUs (AMD EPYC, Intel Xeon)."]}